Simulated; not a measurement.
{"formula": "VWRh6", "space_group": "P4/mmm", "property": "orbital make-up of the electronic states", "method": {"name": "r²SCAN, with Löwdin's projections of the states", "program": "our DFT code", "known_error": "In our tests on 61 crystals, our DFT code and VASP agreed within 0.05 eV on a centre and 1 point on a share nine times in ten, but another choice of orbitals often changes a share by 10 to 60% of itself, and typically moves a centre by 0.1 eV, or by 0.3 for an early metal's d and 0.7 for a metal's p."}, "notes": ["Our DFT code projects the states on free atoms' orbitals, made orthogonal by Löwdin's method, and our own script averages over energy, so counts and shares are approximate.", "A shell's centre is the mean energy of the middle 80% of its filled states, over all its element's atoms, and its marks are the means around their 10% and 90% points. Its count includes its share of the bonds, so a formally empty shell has one too.", "Energies are from the Fermi level, and states are counted down to −12 eV, or −17 for V 3d and W 5d. A shell may have gaps between its marks, so its centre is a mean and needn't be a level. Weight in a distant band can pull a mark far out, and the centre too.", "Densities of states are of both spins, and are converged to about 5%, except beside narrow peaks and in dips. Those at the Fermi level are averaged over about 0.1 eV, so beside a steep edge they take in its tail.", "The rest of the states lies in shells that aren't named, such as most elements' outer s, or in no orbital, as between the atoms. Most metals' empty p shells aren't projected on, so their neighbours' counts and shares take in part of that weight.", "These states are calculated without spin–orbit coupling, which would split W 5d."], "values": {"filled_shells": {"V 3d": {"electrons_per_atom": 3.7, "centre_eV": -2.57, "lower_mark_eV": -5.2, "upper_mark_eV": -0.7}, "W 5d": {"electrons_per_atom": 4.7, "centre_eV": -3.78, "lower_mark_eV": -6.0, "upper_mark_eV": -1.2}, "Rh 4d": {"electrons_per_atom": 8.2, "centre_eV": -3.38, "lower_mark_eV": -5.7, "upper_mark_eV": -1.1}}, "states_at_the_fermi_level_per_eV_per_atom": 0.58, "mean_states_per_eV_per_atom_in_ranges_from_the_fermi_level": {"−1.5 to 0 eV": 0.86, "−0.3 to 0 eV": 0.48, "0 to 0.3 eV": 0.77, "0 to 1.5 eV": 1.19}, "shares_at_the_fermi_level_percent": {"Rh 4d": 70, "V 3d": 17, "W 5d": 8, "the rest": 5}, "states_at_the_fermi_level_per_eV_per_atom_of_its_element": {"V 3d": 0.77, "W 5d": 0.37, "Rh 4d": 0.54}}, "structure": {"cell": {"a": 5.38, "c": 3.806}, "sites": [["V", "1a", 0, 0, 0], ["W", "1c", 0.5, 0.5, 0], ["Rh", "2f", 0, 0.5, 0], ["Rh", "4k", 0.2487, 0.2487, 0.5]], "relaxed_in": "r²SCAN", "starting_structure": "a calculated one from the Alexandria database"}, "ground_state": {"method": "r²SCAN", "program": "our DFT code", "energy_above_hull_meV_per_atom": 24, "magnetic_order": "none"}, "notes_on_the_results": {"notes": ["Within 1.5 eV of the Fermi level the density of states, per eV and atom and averaged over about 0.1 eV, is highest (1.79) at +0.55 eV. It stays above half of that from +0.23 to +1.08 eV. Within 1.5 eV of the Fermi level it is lowest (0.45) at −0.20 eV.", "The remaining notes are on the crystal's structure and ground state.", "The crystal lies 24 meV per atom above another structure of this formula, one from OQMD in space group P-6m2."]}, "run_times": {"this_property": ["Our DFT code, r²SCAN single point with density of states (8 atoms, 441 k-points, 2,448-point k-mesh for the density of states): 49 s on 4 vCPUs (AMD EPYC)."]}}